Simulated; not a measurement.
{"series": "Loss of NMe2 from Al(NMe2)Z2 as a radical, in the gas", "what_changes": "the ligand Z, which stays", "about": "These values are gathered from the members' own records, and the series may have further members that aren't given here. A pair of members is compared in the methods that have both. The methods disagree on it if two put it in opposite orders, each by more than any stated margin, and it's otherwise too close to tell if one is within that margin. Signs are counted likewise. A percentage is null where the mean size is within the margin. Agreement between methods doesn't show that they're right.", "quantities": [{"quantity": "the reaction's enthalpy at 298 K, in kJ/mol", "methods_and_checks": ["Single points, in Gaussian bases, on PBE0-D3(BJ) structures, with shared vibrational and spin–orbit terms. CCSD(T) is in a triple-zeta basis, with MP2's correction to quadruple zeta. A member may never have been made. The check that follows covers only the members that are marked as within it. On 36 measured main-group bond enthalpies (nearly all to H, halogens or alkyls, and none of them to Ga or In), ωB97M-V is off by a mean of 10 kJ/mol (3.1%), and passes the marks that were set beforehand."], "members": [{"member": "AlH2(NMe2) (Z = H)", "ωB97M-V": 405.1, "PBE0-D3(BJ)": 378.1, "r²SCAN-D4": 371.0, "ωB97M(2)": 406.6, "CCSD(T)": 403.7}, {"member": "AlMe2(NMe2) (Z = Me)", "ωB97M-V": 405.5, "PBE0-D3(BJ)": 376.2, "r²SCAN-D4": 369.1, "ωB97M(2)": 405.7, "CCSD(T)": 404.0}, {"member": "AlCl2(NMe2) (Z = Cl)", "ωB97M-V": 394.7, "PBE0-D3(BJ)": 368.1, "r²SCAN-D4": 359.4, "ωB97M(2)": 394.9, "CCSD(T)": 395.9}, {"member": "Al(NH2)2(NMe2) (Z = NH2, amido)", "ωB97M-V": 395.5, "PBE0-D3(BJ)": 363.9, "r²SCAN-D4": 354.8, "ωB97M(2)": 388.8, "CCSD(T)": 389.7}, {"member": "Al(NMe2)3 (Z = NMe2, dimethylamido)", "ωB97M-V": 397.7, "PBE0-D3(BJ)": 364.9, "r²SCAN-D4": 353.9, "ωB97M(2)": 390.4, "CCSD(T)": 390.0}, {"member": "Al(NMe2)(OH)2 (Z = OH, hydroxo)", "ωB97M-V": 391.4, "PBE0-D3(BJ)": 363.1, "r²SCAN-D4": 353.2, "ωB97M(2)": 387.9, "CCSD(T)": 390.7}, {"member": "Al(NMe2)(OiPr)2 (Z = OiPr, isopropoxo)", "ωB97M-V": 396.7, "PBE0-D3(BJ)": 365.6, "r²SCAN-D4": 356.1, "ωB97M(2)": 388.8, "CCSD(T)": 391.9}], "agreement": {"margin": 4.0, "all methods": {"on_each_member's_sign": {"agree": 7, "disagree": 0}, "on_each_pair's_order": {"agree": 10, "disagree": 0, "too_close_to_tell": 11}}, "PBE0-D3(BJ) against ωB97M-V": {"on_each_member's_sign": {"agree": 7, "disagree": 0}, "on_each_pair's_order": {"agree": 10, "disagree": 0, "too_close_to_tell": 11}, "mean_difference": -29.5, "mean_absolute_difference_as_percent_of_the_mean_size": 7.4, "mean_absolute_difference_in_changes_between_members_as_percent_of_their_mean_size": 46.9}, "r²SCAN-D4 against ωB97M-V": {"on_each_member's_sign": {"agree": 7, "disagree": 0}, "on_each_pair's_order": {"agree": 10, "disagree": 0, "too_close_to_tell": 11}, "mean_difference": -38.4, "mean_absolute_difference_as_percent_of_the_mean_size": 9.7, "mean_absolute_difference_in_changes_between_members_as_percent_of_their_mean_size": 67.5}, "ωB97M(2) against ωB97M-V": {"on_each_member's_sign": {"agree": 7, "disagree": 0}, "on_each_pair's_order": {"agree": 10, "disagree": 0, "too_close_to_tell": 11}, "mean_difference": -3.36, "mean_absolute_difference_as_percent_of_the_mean_size": 1.0, "mean_absolute_difference_in_changes_between_members_as_percent_of_their_mean_size": 76.7}, "CCSD(T) against ωB97M-V": {"on_each_member's_sign": {"agree": 7, "disagree": 0}, "on_each_pair's_order": {"agree": 10, "disagree": 0, "too_close_to_tell": 11}, "mean_difference": -2.96, "mean_absolute_difference_as_percent_of_the_mean_size": 0.8, "mean_absolute_difference_in_changes_between_members_as_percent_of_their_mean_size": 61.7}}}, {"quantity": "the length of the bond that breaks, in Å", "methods_and_checks": ["Relaxed in PBE0-D3(BJ), in the DFT code. On 33 measured gas-phase bond lengths, PBE0-D3(BJ) is off by a mean of 0.009 Å (0.5%), and passes the marks that were set beforehand."], "members": [{"member": "AlH2(NMe2) (Z = H)", "PBE0-D3(BJ)": 1.771}, {"member": "AlMe2(NMe2) (Z = Me)", "PBE0-D3(BJ)": 1.781}, {"member": "AlCl2(NMe2) (Z = Cl)", "PBE0-D3(BJ)": 1.751}, {"member": "Al(NH2)2(NMe2) (Z = NH2, amido)", "PBE0-D3(BJ)": 1.775}, {"member": "Al(NMe2)3 (Z = NMe2, dimethylamido)", "PBE0-D3(BJ)": 1.777}, {"member": "Al(NMe2)(OH)2 (Z = OH, hydroxo)", "PBE0-D3(BJ)": 1.763}, {"member": "Al(NMe2)(OiPr)2 (Z = OiPr, isopropoxo)", "PBE0-D3(BJ)": 1.765}]}]}